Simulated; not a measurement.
{"material": "SnSSe (S–Sn–Se from the bottom) on SnS₂, parallel", "series": ["One layer on SnS₂, parallel, on a common lattice: the upper layer changes", "SnSSe (S–Sn–Se from the bottom) on one layer, parallel, on a common lattice: the lower layer changes"], "method": "Plane-wave PAW DFT in VASP, with static nuclei and a dipole correction, for a free-standing stack. It's relaxed in r²SCAN+rVV10 at 380 eV and 12×12 k-points, and again in each of rev-vdW-DF2, optB86b-vdW and LDA, on that method's own lattice. The layers are strained to one lattice, at which their tensions cancel, so there is no moiré. HSE06-D3(BJ) gives single points on the r²SCAN+rVV10 structures, at 350 eV and 9×9 k-points. Levels are generalised Kohn–Sham ones, on the mesh and the lines of symmetry, or for HSE06 on its mesh and at the main method's edges and valleys. Spin–orbit coupling is left out unless it's named, and starts with spin were tried in r²SCAN+rVV10. Each layer's type of structure is assumed, and it may never have been made in that form. The whole upper layer is shifted along the cell's long diagonal, and at each shift only its mean place in the plane is held. Each stacking keeps its symmetry, which in the hollows is threefold. Barriers and stresses are read from a Fourier series through those energies and slopes. Real bilayers switch by moving their walls, so the barrier gives no coercive field. The FFT grids are set by hand, so that compared runs share them, and VASP warns wherever one is under its accurate size.", "definitions": "In the eclipsed stacking the facing anions lie over each other, and the hollow ones are a third and two thirds of the cell's long diagonal from it. A stacking's letters are its planes' sites from the bottom, with capitals for the anions and a space between layers. Two layers are parallel if the sites run the same way from the first plane of each to its second. The binding energy is against the layers alone on the same lattice, per area of one interface, and a spacing is between the facing planes of atoms. The potential's step is the electrostatic potential in the vacuum above less that below, and so is positive where the dipole points up. An electron's vacuum level is that much higher below than above. The polarisation is the dipole per area, which is ε₀ times the step. The moved electrons are those that cross the middle of a gap as the layers are put together.", "known_errors": ["Against measurements, r²SCAN+rVV10's mean absolute error, as a share of their mean, is 16% for the steps of BN's and four dichalcogenides' parallel stacks of 2 to 6 layers (chiefly Wang et al., arXiv:2108.07659, and Cao et al., arXiv:2407.20303; 14 values, mostly too low; 18% in changes between like cases, with 13 of 16 the right way; mark met); 2.8% for a BN bilayer's steps up to 1.7 GPa (arXiv:2609.30491; 5 values, mostly too high; 13% in changes between like cases, with 10 of 10 the right way; mark met); 6% for the splittings at K between the layers of WSe₂ (2 values; 36% in changes between like cases, with 1 of 1 the right way; mark met); 7% for bilayers' shear modes (10 values, mostly too low; 29% in changes between like cases, with 4 of 4 the right way; mark met); 6% for their breathing modes (7 values, mostly too low; 48% in changes between like cases, with 5 of 5 the right way; mark met); 51% for a shear wall's width in WS₂ (Weston et al., arXiv:1911.12664, who don't define it; 1 value, too high; mark missed); 0.3% for hexagonal layers' lattice constants, against their bulk crystals' (11 values, mostly too high; 2.2% in changes between like cases, with 53 of 53 the right way; mark met); 1.6% for the distances between layers' middles, against their bulk crystals' (13 values, mostly too high; 3.4% in changes between like cases, with 67 of 67 the right way; mark met). The marks are our own, and were set beforehand.", "Barriers and binding energies weren't checked against measurements. In an early sample of these bilayers, the bridge's energy differs from the RPA's by 6% (40 cases, and 30% at worst) in r²SCAN+rVV10, and by 77% (40 cases, mostly above, and 124% at worst) in HSE06-D3(BJ). Neither the RPA nor HSE06-D3(BJ) has its own spacings, on which that energy depends steeply.", "The LDA has no long-range dispersion. Its binding energies in an early sample of bilayers differ from r²SCAN+rVV10's by 34% (144 cases, mostly below, and 50% at worst).", "In an early sample, Quantum ESPRESSO differs from VASP by 7% (47 cases, mostly below, and at worst −9.9 against +1.9 mV) in the step, and 11% (56 cases, mostly below, and 18% at worst) in the bridge's energy. Each such percentage is the sum of the differences' sizes over the sum of the values'. A later case can differ by more than the sample's worst.", "A Janus layer's own step differs between the codes through Quantum ESPRESSO's potentials, which were made for PBE. In one MoSSe layer its step is 11% under VASP's with PseudoDojo's and 5% over with SG15's, while harder potentials move VASP's by under 2%.", "Band edges and gaps weren't checked against measurements. These methods' gaps, HSE06's included, are usually under a free layer's quasiparticle gap."], "layers_from_the_bottom": [{"layer": "SnS₂", "structure": "octahedral (T)", "r²SCAN+rVV10": {"own_lattice_constant_A": 3.655, "strain_percent": 1.07, "size_of_its_own_step_V": 0.0}}, {"layer": "SnSSe (S–Sn–Se from the bottom)", "structure": "octahedral (T)", "r²SCAN+rVV10": {"own_lattice_constant_A": 3.736, "strain_percent": -1.12, "size_of_its_own_step_V": 0.303}}], "symmetry": "The two hollow stackings aren't related by symmetry, so they can differ in energy, and their dipoles needn't be opposite.", "lattice_constant_A": {"r²SCAN+rVV10": 3.694, "rev-vdW-DF2": 3.715, "optB86b-vdW": 3.709, "LDA": 3.656}, "binding_energy_in_the_lower_hollow_meV_per_A2": {"r²SCAN+rVV10": 15.61, "LDA": 11.67}, "stackings": {"first hollow": {"sites": "AbC AbC", "spacing_A": {"r²SCAN+rVV10": 3.019, "rev-vdW-DF2": 2.853, "optB86b-vdW": 2.872, "LDA": 2.689}, "potential's_step_mV": {"r²SCAN+rVV10": 303.1, "rev-vdW-DF2": 330.9, "optB86b-vdW": 333.2, "LDA": 297.3, "HSE06-D3(BJ)": 318.8}, "upward_force_left_on_the_upper_layer_eV_per_A_per_cell": {"HSE06-D3(BJ)": -0.084}, "electrons_moved_up_1e12_per_cm2": {"r²SCAN+rVV10": [0.05]}, "shear_mode_of_rigid_layers_per_cm": {"r²SCAN+rVV10": 18.9, "rev-vdW-DF2": 21.7, "optB86b-vdW": 21.3, "LDA": 24.4}, "breathing_mode_of_rigid_layers_per_cm": {"r²SCAN+rVV10": 29.9, "rev-vdW-DF2": 30.6, "optB86b-vdW": 30.5, "LDA": 31.9}, "gap_eV": {"r²SCAN+rVV10": 1.217, "rev-vdW-DF2": 0.769, "rev-vdW-DF2 with spin–orbit coupling": 0.633, "optB86b-vdW": 0.78, "LDA": 0.762, "HSE06": 1.638}, "valence_and_conduction_edges_against_the_vacuum_above_eV": {"r²SCAN+rVV10": [-6.233, -5.016], "rev-vdW-DF2": [-6.047, -5.278], "rev-vdW-DF2 with spin–orbit coupling": [-5.9, -5.267], "optB86b-vdW": [-5.994, -5.214], "LDA": [-6.007, -5.245], "HSE06": [-6.448, -4.81]}, "their_places": {"r²SCAN+rVV10": ["Γ, with 0% and 100% on the layers from the bottom", "M, with 27% and 73% on the layers from the bottom"], "rev-vdW-DF2 with spin–orbit coupling": ["Γ, with 0% and 100% on the layers from the bottom", "M, with 36% and 64% on the layers from the bottom"], "HSE06": ["Γ, with 0% and 100% on the layers from the bottom", "M, with 18% and 82% on the layers from the bottom"]}}, "second hollow": {"sites": "AbC BcA", "energy_over_the_first_hollow_meV_per_cell": {"r²SCAN+rVV10": 9.9, "optB86b-vdW": 19.79, "LDA": 28.69, "HSE06-D3(BJ)": 17.44}, "spacing_A": {"r²SCAN+rVV10": 3.109, "rev-vdW-DF2": 3.013, "optB86b-vdW": 3.022, "LDA": 2.886}, "potential's_step_mV": {"r²SCAN+rVV10": 303.0, "rev-vdW-DF2": 330.2, "optB86b-vdW": 332.5, "LDA": 294.1, "HSE06-D3(BJ)": 318.4}, "upward_force_left_on_the_upper_layer_eV_per_A_per_cell": {"HSE06-D3(BJ)": -0.079}, "electrons_moved_up_1e12_per_cm2": {"r²SCAN+rVV10": [0.02]}, "shear_mode_of_rigid_layers_per_cm": {"r²SCAN+rVV10": 15.9, "rev-vdW-DF2": 15.9, "optB86b-vdW": 15.9, "LDA": 16.6}, "breathing_mode_of_rigid_layers_per_cm": {"r²SCAN+rVV10": 30.0, "rev-vdW-DF2": 30.8, "optB86b-vdW": 30.7, "LDA": 31.1}, "gap_eV": {"r²SCAN+rVV10": 1.072, "rev-vdW-DF2": 0.609, "rev-vdW-DF2 with spin–orbit coupling": 0.473, "optB86b-vdW": 0.628, "LDA": 0.549, "HSE06": 1.505}, "valence_and_conduction_edges_against_the_vacuum_above_eV": {"r²SCAN+rVV10": [-6.235, -5.163], "rev-vdW-DF2": [-6.049, -5.44], "rev-vdW-DF2 with spin–orbit coupling": [-5.902, -5.429], "optB86b-vdW": [-5.995, -5.368], "LDA": [-6.009, -5.46], "HSE06": [-6.45, -4.945]}, "their_places": {"r²SCAN+rVV10": ["Γ, with 0% and 100% on the layers from the bottom", "M, with 38% and 62% on the layers from the bottom"], "rev-vdW-DF2 with spin–orbit coupling": ["Γ, with 0% and 100% on the layers from the bottom", "M, with 40% and 60% on the layers from the bottom"], "HSE06": ["Γ, with 0% and 100% on the layers from the bottom", "M, with 34% and 66% on the layers from the bottom"]}}, "bridge": {"sites": "midway between the hollows", "energy_over_the_first_hollow_meV_per_cell": {"r²SCAN+rVV10": 21.16, "LDA": 34.64, "HSE06-D3(BJ)": 33.44}, "spacing_A": {"r²SCAN+rVV10": 3.197, "LDA": 2.944}, "potential's_step_mV": {"r²SCAN+rVV10": 302.0, "LDA": 292.1, "HSE06-D3(BJ)": 317.7}, "upward_force_left_on_the_upper_layer_eV_per_A_per_cell": {"HSE06-D3(BJ)": -0.079}}, "eclipsed": {"sites": "AbC CaB", "energy_over_the_first_hollow_meV_per_cell": {"r²SCAN+rVV10": 78.04, "optB86b-vdW": 90.09, "LDA": 87.71, "HSE06-D3(BJ)": 119.55}, "spacing_A": {"r²SCAN+rVV10": 3.766, "rev-vdW-DF2": 3.665, "optB86b-vdW": 3.659, "LDA": 3.615}, "potential's_step_mV": {"r²SCAN+rVV10": 299.6, "rev-vdW-DF2": 321.9, "optB86b-vdW": 324.4, "LDA": 285.8, "HSE06-D3(BJ)": 317.0}, "upward_force_left_on_the_upper_layer_eV_per_A_per_cell": {"HSE06-D3(BJ)": -0.062}}}, "sliding_between_the_hollows": {"change_in_the_step_from_the_first_to_the_second_mV": {"r²SCAN+rVV10": -0.1, "rev-vdW-DF2": -0.7, "optB86b-vdW": -0.7, "LDA": -3.2, "HSE06-D3(BJ)": -0.4}, "half_the_change_in_polarisation_pC_per_m": {"r²SCAN+rVV10": 0.0, "rev-vdW-DF2": 0.003, "optB86b-vdW": 0.003, "LDA": 0.014, "HSE06-D3(BJ)": 0.002}, "methods_agree_on_that_change's_sign": "too small to tell in some", "methods_agree_on_the_lower_hollow": "yes", "barrier_from_the_lower_hollow_meV_per_cell": {"r²SCAN+rVV10": 21.55, "LDA": 37.07}, "barrier_from_the_lower_hollow_meV_per_A2": {"r²SCAN+rVV10": 1.823, "LDA": 3.202}, "barrier_from_the_higher_hollow_meV_per_cell": {"r²SCAN+rVV10": 11.64, "LDA": 8.38}, "largest_shear_stress_out_of_the_lower_hollow_MPa": {"r²SCAN+rVV10": 396.0, "optB86b-vdW": 500.0, "LDA": 638.0}}, "r²SCAN+rVV10_along_the_long_diagonal": {"shift_from_the_eclipsed_stacking_A": [0.0, 1.066, 2.133, 2.666, 3.199, 3.733, 4.266, 5.332], "energy_meV_per_cell": [78.04, 51.55, 0.0, 10.99, 21.16, 17.52, 9.9, 53.18], "spacing_A": [3.766, 3.47, 3.019, 3.105, 3.197, 3.168, 3.109, 3.497], "potential's_step_mV": [299.6, 300.5, 303.1, 302.4, 302.0, 302.6, 303.0, 300.7]}, "r²SCAN+rVV10_structure_in_the_first_hollow": {"cell_A": [[3.1994, -1.8472, 0.0], [3.1994, 1.8472, 0.0], [0.0, 0.0, 24.0]], "fractional_positions": {"S": "0.0000 0.0000 0.3124; 0.6667 0.6667 0.4336; 0.0000 0.0000 0.5594", "Sn": "0.3333 0.3333 0.3730; 0.3333 0.3333 0.6203", "Se": "0.6667 0.6667 0.6876"}}, "run_times": ["r²SCAN+rVV10 relaxation in VASP, 15 runs (3 to 6 atoms): 54 to 411 s each on 8 vCPUs (AMD EPYC, Intel Xeon).", "r²SCAN+rVV10 relaxation in VASP, 6 runs (6 atoms): 294 to 622 s each on 16 vCPUs (AMD EPYC, Intel Xeon).", "r²SCAN+rVV10 single point and bands in VASP, 2 runs (6 atoms): 155 to 263 s each on 16 vCPUs (AMD EPYC, Intel Xeon).", "r²SCAN+rVV10 single points in VASP, 2 runs (6 atoms): 459 to 696 s each on 8 vCPUs (AMD EPYC).", "rev-vdW-DF2 relaxation in VASP, 18 runs (3 to 6 atoms): 32 to 367 s each on 8 vCPUs (AMD EPYC, Intel Xeon).", "rev-vdW-DF2 single point and bands in VASP, 2 runs (6 atoms): 78 to 84 s each on 8 vCPUs (AMD EPYC, Intel Xeon).", "rev-vdW-DF2 single point and bands with spin–orbit coupling in VASP, 2 runs (6 atoms): 270 to 289 s each on 16 vCPUs (AMD EPYC, Intel Xeon).", "rev-vdW-DF2 single points in VASP, 2 runs (6 atoms): 207 to 235 s each on 8 vCPUs (AMD EPYC, Intel Xeon).", "optB86b-vdW relaxation in VASP, 18 runs (3 to 6 atoms): 30 to 340 s each on 8 vCPUs (AMD EPYC, Intel Xeon).", "optB86b-vdW single point and bands in VASP, 2 runs (6 atoms): 67 to 95 s each on 8 vCPUs (AMD EPYC).", "optB86b-vdW single points in VASP, 2 runs (6 atoms): 268 to 312 s each on 8 vCPUs (AMD EPYC, Intel Xeon).", "LDA relaxation in VASP, 18 runs (3 to 6 atoms): 16 to 539 s each on 8 vCPUs (AMD EPYC, Intel Xeon).", "LDA single point and bands in VASP, 2 runs (6 atoms): 112 to 131 s each on 8 vCPUs (AMD EPYC, Intel Xeon).", "LDA single points in VASP, 2 runs (6 atoms): 137 to 200 s each on 8 vCPUs (AMD EPYC, Intel Xeon).", "HSE06-D3(BJ) single point in VASP, 4 runs (6 atoms): 985 to 1,378 s each on 32 vCPUs (AMD EPYC).", "r²SCAN+rVV10 single points with spin in VASP, 2 runs (6 atoms): 341 to 367 s each on 8 vCPUs (AMD EPYC).", "r²SCAN+rVV10 single points of the layers, together and alone, in VASP, 2 runs (6 atoms): 176 to 230 s each on 8 vCPUs (AMD EPYC)."]}